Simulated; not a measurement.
{"formula": "Ba3PN", "space_group": "Pmc2_1", "property": "relaxed structure and formation energy", "method": {"name": "r²SCAN+rVV10", "program": "dft"}, "notes": ["A learned potential took the relaxation's first steps, and DFT finished it. No distortion of lower symmetry was looked for, except any that an order of spins or orbitals brings, so the crystal may be unstable against one.", "The hull is built from a list of measured and predicted phases of these elements, in the same method. Most of those were relaxed by a learned potential and then loosely by DFT, which in a few left the potential's cell as it was.", "A label such as Ba1 counts that element's sites, in the structure's order.", "The formation energy is relative to bcc Ba, black P (measured enthalpies usually start from red P or else from white P, which lies higher) and N₂ molecules.", "The gap in r²SCAN+rVV10 is typically 20 to 30% too narrow, by our tests."], "structure": {"cell": {"a": 5.179, "b": 7.78, "c": 7.654}, "sites": [["Ba", "2a", 0, 0.0741, 0], ["Ba", "2a", 0, 0.4216, 0.396], ["Ba", "2b", 0.5, 0.2279, 0.6892], ["P", "2b", 0.5, 0.1958, 0.2494], ["N", "2a", 0, 0.2879, 0.7473]], "relaxed_in": "r²SCAN+rVV10", "before_relaxation": {"source": "a calculated one from the Alexandria database", "space_group": "Pmc2_1", "cell": {"a": 5.091, "b": 8.187, "c": 7.972}, "sites": [["Ba", "2a", 0, 0.0902, 0], ["Ba", "2a", 0, 0.41, 0.3935], ["Ba", "2b", 0.5, 0.2202, 0.6846], ["P", "2b", 0.5, 0.17, 0.2735], ["N", "2a", 0, 0.305, 0.7554]]}}, "values": {"formation_energy_eV_per_atom": -0.952, "energy_above_hull_meV_per_atom": 40, "cohesive_energy_eV_per_atom": 3.96, "band_gap_eV": 1.1, "gap_is_direct": false, "least_direct_gap_eV": 1.16, "density_g_per_cm3": 4.92, "volume_Å3_per_atom": 30.83, "magnetic_order": "none", "dimensions_of_bonding": 3, "is_polar": true, "nearest_neighbours_Å": {"Ba–N": 2.53, "Ba–P": 3.32}, "neighbours": {"Ba1": "2 N at 2.55 and 3.39 Å, 4 P (2 at 3.35 and 2 at 3.85 Å) and 4 Ba (2 at 3.71 and 2 at 3.78 Å) [BaN₂P₄ octahedron, uneven bonds, angles 80 to 104°]", "Ba2": "2 N at 2.53 and 2.88 Å (138° apart) and 2 P at 3.32 Å [BaN₂P₂, with angles of 97, 102, 109 and 138°]", "Ba3": "2 N at 2.67 Å (152° apart) and 2 P at 3.33 and 3.38 Å [BaN₂P₂, with angles of 94, 99, 100 and 152°]", "P": "8 Ba (6 at 3.32 to 3.38 and 2 at 3.85 Å)", "N": "6 Ba (5 at 2.53 to 2.88 and 1 at 3.39 Å)"}, "lowest_mixture_of_other_formulas": [{"formula": "Ba3P2", "space_group": "I-42d", "share_of_atoms": 0.477, "formation_energy_eV_per_atom": -1.259, "structure_is_from": "the Materials Project"}, {"formula": "Ba12N7", "space_group": "P2/m", "share_of_atoms": 0.468, "formation_energy_eV_per_atom": -0.672, "structure_is_from": "our own calculations"}, {"formula": "Ba2PN3", "space_group": "P-1", "share_of_atoms": 0.055, "formation_energy_eV_per_atom": -1.19, "structure_is_by_analogy": true}], "energy_above_that_mixture_meV_per_atom": 29}, "notes_on_the_results": {"notes": ["Through its 4 P and 2 N, Ba1 shares faces with 5 Ba, edges with 5 Ba, and corners with 13 Ba (Ba–N/P–Ba 104 to 173°). Through its 2 P and 2 N, Ba2 shares a face with 1 Ba, edges with 3 Ba, and corners with 15 Ba (Ba–N/P–Ba 96 to 173°). Through its 2 P and 2 N, Ba3 shares faces with 2 Ba, edges with 4 Ba, and corners with 10 Ba (Ba–N/P–Ba 102 to 152°).", "The crystal lies 40 meV per atom above another structure of this formula, one from our own calculations in space group P2_1/c. That structure has a formation energy of −0.992 eV per atom and 29.6 Å³ per atom, and is listed with 20 atoms in its primitive cell. On its own mesh of k-points, that structure's gap is 1.6 eV in r²SCAN+rVV10.", "No moments survive from a start with parallel spins.", "The band gap is indirect, from a point near k = (0.17, 0.21, 0) to Γ. At their nearest, the two edges' k-points lie 0.27 Å⁻¹ apart. The least direct gap lies at Γ. Here k is in the reciprocal axes of the conventional cell."], "on_the_method": {"known_error": "On compounds with a large volume per atom in our tests, it missed measured formation enthalpies by 0.06 eV per atom and volumes by 1.7% on average. Its competing phases and elements may have used any of our builds. Put on one zero, their energies agreed within 0.13 meV per atom in nine of ten, but about one magnetic run in fifty ended in another state."}}, "run_times": {"relaxation_and_ground_state": ["The learned potential PET-MAD, first guess at the structure, which DFT may not use (10 atoms): 14 s on 4 vCPUs (AMD EPYC).", "r²SCAN+rVV10 single point, 2 runs (10 atoms): 15 s (45 k-points, spin-polarised) and 20 s (128 k-points) on 4 vCPUs (AMD EPYC).", "r²SCAN+rVV10 relaxation (10 atoms, 45 k-points, 6 steps): 10 s on 16 vCPUs (AMD EPYC).", "r²SCAN+rVV10 single point with band energies (10 atoms, 45 k-points, bands at 56 k-points): 13 s on 16 vCPUs (AMD EPYC).", "r²SCAN+rVV10 single point with band energies (10 atoms, 45 k-points, bands at 14 k-points): 14 s on 4 vCPUs (AMD EPYC).", "Together these used 10 vCPU-minutes."]}}